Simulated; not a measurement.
{"formula": "Ag3Cu3P2S8", "space_group": "P1", "property": "point defect", "of": {"defect": "N on S's site", "site": ["S", "1a", 0.4005, 0.5022, 0.7772]}, "method": {"name": "HSE06 supercell at one k-point, with the atoms held where r²SCAN left them after a search in PBEsol, and corrected for its size", "program": "VASP 6.6.1, with our DFT code for the band gap and the permittivities, and pydefect 0.10.1 for the correction", "known_error": "Only two deep acceptors' levels were checked, which were 0.06 and 0.13 eV deeper than measured."}, "notes": ["Only the nearest neighbours are listed, so longer bonds may be left out.", "The remaining notes are on the crystal's structure and ground state.", "r²SCAN puts Cu's and Ag's filled d levels too high, so such a compound's gap is typically 0.6 to 1.1 eV too narrow, and can close."], "caution": "Some of these results are doubtful; see the notes after them.", "values": {"host_band_gap_eV": 2.33, "stable_charges": [0, -1], "transition_levels": [{"charges": "0/-1", "above_valence_band_eV": null, "below_conduction_band_eV": null}]}, "structure": {"cell": {"a": 6.261, "b": 6.365, "c": 7.705, "alpha": 89.59, "beta": 89.63, "gamma": 89.48}, "sites": [["Ag", "1a", 0, 0, 0], ["Ag", "1a", 0.0079, 0.474, 0.7398], ["Ag", "1a", 0.4834, 0.2983, 0.4914], ["Cu", "1a", 0.0023, 0.4863, 0.2464], ["Cu", "1a", 0.4877, 0.8577, 0.7512], ["Cu", "1a", 0.494, 0.8416, 0.2468], ["P", "1a", 0.4944, 0.3482, 0.0019], ["P", "1a", 0.9805, 0.974, 0.4919], ["S", "1a", 0.313, 0.9351, 0.4967], ["S", "1a", 0.3624, 0.5026, 0.2161], ["S", "1a", 0.4001, 0.0326, 1.0012], ["S", "1a", 0.4005, 0.5022, 0.7772], ["S", "1a", 0.821, 0.363, 0.0141], ["S", "1a", 0.8521, 0.8471, 0.7159], ["S", "1a", 0.859, 0.8161, 0.278], ["S", "1a", 0.8894, 0.2846, 0.4752]], "relaxed_in": "r²SCAN", "starting_structure": "a calculated one from the Materials Project"}, "ground_state": {"method": "r²SCAN", "program": "our DFT code", "energy_above_hull_meV_per_atom": 6, "magnetic_order": "none"}, "notes_on_the_results": {"notes": ["Charges from +1 to −1 were calculated, in a supercell of 64 atoms whose images lie 11.8 Å apart. There, at one mean-value k-point, away from Γ, VASP relaxed eleven defect structures with PBEsol, and then, with r²SCAN, the best at each charge that the defect held. A relaxation stops, often at its first step in the second functional, once it is predicted to gain under 4 meV more in the first or 8 meV in the second, and that gain is counted. One that runs out of steps may have up to 50 meV left. The size correction (after Kumagai and Oba) uses a static permittivity of 9.3 to 9.9 by axis. Of three sites it is on the one that is lowest at a charge of −1, by 0.03 and 0.04 eV in PBEsol. Its other charges were started only there, and on another site its levels may differ. Of the eight sites that S has, only three were calculated.", "VASP then ran HSE06 on three of the defect's structures and on the perfect cell, with the atoms held. Those are the states that were stable in r²SCAN or might become so, and the hybrid hasn't tested any other charge. The valence-band top is the perfect cell's highest level, moved by r²SCAN's step from its k-point to the true top, and the gap of 2.3 eV is HSE06's by our DFT code.", "A carrier that is widely spread in r²SCAN isn't shown to be localised in the hybrid. In so small a cell its exchange with itself and the size correction then make its level too deep, so that isn't settled. In our tests such acceptors came out 0.15 to 0.35 eV deeper than measured.", "As the Fermi level rises through the gap, the defect's charge goes from 0 to −1. (0/−1) isn't settled, and came out 0.24 eV above the valence-band top and 2.09 eV below the conduction-band bottom. No positive state was found to be stable in the gap (though the crossing (+1/0) lies only 0.17 eV inside the valence band).", "Counting from the valence-band top, the study from r²SCAN's energies, in the same gap, has (0/−1) shallow, about 0.13 eV from the valence-band top by a hydrogen-like model.", "At a charge of −1, it has 1 P at 1.57 Å, 1 Cu at 1.98 Å and 2 Ag at 2.22 to 2.28 Å, where S had 1 P at 2.07 Å, 1 Cu at 2.34 Å and 2 Ag at 2.48 to 2.61 Å, and lies 0.3 Å off the site. At a charge of 0, with one unpaired electron and 30% of the atoms' spin on one Cu and one N, it has 1 P at 1.59 Å, 1 Cu at 1.96 Å and 2 Ag at 2.21 to 2.26 Å, where S had 1 P at 2.07 Å, 1 Cu at 2.34 Å and 2 Ag at 2.48 to 2.61 Å, and lies 0.4 Å off the site, and one Ag atom has moved 0.8 Å towards the defect's site."]}, "run_times": {"this_property": ["Our DFT code, r²SCAN single point (16 atoms, 36 k-points): 21 s on 4 vCPUs (AMD EPYC).", "Our DFT code, HSE06 single point with band energies (16 atoms, 54 k-points, bands at 4 k-points): 3.0 min on 32 vCPUs (AMD EPYC).", "Our DFT code, r²SCAN single point with band energies (16 atoms, 64 k-points, bands at 4 k-points): 13 s on 16 vCPUs (AMD EPYC).", "Our DFT code, r²SCAN DFPT Γ-point phonons, permittivity and Born charges with their ground state (16 atoms, 54 k-points, further k-points of its own for the field's response): 3.4 min on 16 vCPUs (AMD EPYC).", "pydefect, finite-size charge corrections, 12 runs: 2 to 3 s each on 4 vCPUs, summing to 26 s.", "Its runs, timed or not, include those on the perfect crystal, and the semilocal search for the defect's structures."]}}